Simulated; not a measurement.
{"formula": "Mg3Pd2Pt", "space_group": "P-3m1", "property": "plasma frequency and Fermi velocity", "method": {"name": "r²SCAN", "program": "The DFT code and BoltzTraP2 26.3.1", "known_error": "In our tests on 28 metals, its plasma frequencies missed the measured ones by 13% in the median and were mostly too high, most of all in the magnets Fe and FeSn, at 1.7 and 2.6 times the measured."}, "notes": ["BoltzTraP2 interpolated the bands from 2234 irreducible k-points. The sums over the Fermi surface are at 300 K, without spin–orbit coupling. The plasma frequency is Drude's, unscreened. All electrons are taken to have one mean free path λ, which isn't calculated. Correlations that make electrons heavier are left out."], "values": {"plasma_frequency_eV": 6.06, "rms_fermi_velocity_1e5_m_per_s": 7.87, "resistivity_times_mean_free_path_1e-16_ohm_m2": 11.4, "lowest_plasma_frequency_eV": 6.0, "highest_plasma_frequency_eV": 6.09, "resistivity_times_mean_free_path_along_best_axis_1e-16_ohm_m2": 11.2, "resistivity_times_mean_free_path_along_worst_axis_1e-16_ohm_m2": 11.8}, "structure": {"cell": {"a": 4.451, "c": 10.896}, "sites": [["Mg", "2c", 0, 0, 0.2487], ["Mg", "2d", "1/3", "2/3", 0.0832], ["Mg", "2d", "1/3", "2/3", 0.5844], ["Pd", "1a", 0, 0, 0], ["Pd", "1b", 0, 0, 0.5], ["Pd", "2d", "1/3", "2/3", 0.3341], ["Pt", "2d", "1/3", "2/3", 0.833]], "relaxed_in": "r²SCAN", "starting_structure": "a calculated one from the Alexandria database"}, "ground_state": {"method": "r²SCAN", "program": "dft", "energy_above_hull_meV_per_atom": 3, "magnetic_order": "none"}, "notes_on_the_results": {"notes": ["The plasma frequency is 6.09 eV in the ab plane and 6.00 along c, with a root mean square of 6.06. On their own k-mesh, these sums have 0.35 states per eV and atom at the Fermi level.", "The resistivity times λ is 11.2 × 10⁻¹⁶ Ω m² in the ab plane and 11.8 along c, with a harmonic mean of 11.4."]}, "run_times": {"this_property": ["r²SCAN single point with band energies (12 atoms, 243 k-points, bands at 60 k-points): 23 s on 4 vCPUs (AMD EPYC).", "r²SCAN single point with band energies, 10 runs (12 atoms, 243 k-points): from 10 s (bands at 119 k-points) to 25 s (bands at 846 k-points) on 16 vCPUs (AMD EPYC), summing to 3.2 min.", "BoltzTraP2, band interpolation and Boltzmann transport, 5 runs (12 atoms, 6 bands): from 12 s (60 irreducible k-points) to 43 s (2,234 irreducible k-points) on 4 vCPUs (AMD EPYC), summing to 1.9 min.", "Together these used 60 vCPU-minutes."]}}